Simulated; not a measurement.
{"formula": "MgNi7B3", "space_group": "I4_1/amd", "property": "electric field gradients and quadrupole couplings", "method": {"name": "r²SCAN", "program": "our DFT code", "known_error": "In our tests on 74 crystals, 83 quadrupole couplings of various elements lay typically 10% from the measured ones, and within 25% four times in five, though small ones can be far off."}, "notes": ["The gradients are for atoms at rest. Vzz is the tensor's principal value of largest size. A coupling is the size of eQVzz/h, for the isotope's tabulated quadrupole moment Q (Stone, IAEA, INDC(NDS)-0833, 2021). A site's number counts its element's sites in the structure's order.", "The gradient at Ni1, Ni2, Ni3 and Ni4 is less sure than the known error says. In our repeats of gradients over 0.3 × 10²¹ V/m² that passed our other checks, our DFT code's and VASP's sizes differed by over a quarter at 17 of 48 sites of Ni and 12 of 44 of Ir, against 4% of all others."], "caution": "Some of these results are doubtful; see the notes after them.", "structure": {"origin_choice": 2, "cell": {"a": 7.407, "c": 15.341}, "sites": [["Mg", "8e", 0, 0.25, 0.1612], ["Ni", "8c", 0, 0, 0], ["Ni", "16g", 0.1899, 0.4399, 0.875], ["Ni", "16h", 0, 0.0382, 0.726], ["Ni", "16h", 0, 0.0853, 0.4313], ["B", "8e", 0, 0.25, 0.8159], ["B", "16f", 0.2904, 0, 0]], "relaxed_in": "r²SCAN", "starting_structure": "a calculated one from the Open Quantum Materials Database"}, "values": {"sites": {"Mg": {"Vzz_1e21_V_per_m2": -0.85, "asymmetry": 0.76, "isotope": "25Mg", "quadrupole_coupling_size_MHz": 4.1, "highest_NQR_line_MHz": 1.13}, "Ni1": {"Vzz_1e21_V_per_m2": -2.16, "asymmetry": 0.33, "isotope": "61Ni", "quadrupole_coupling_size_MHz": 8.45, "highest_NQR_line_MHz": 4.3}, "Ni2": {"Vzz_1e21_V_per_m2": -3.28, "asymmetry": 0.78, "isotope": "61Ni", "quadrupole_coupling_size_MHz": 12.9, "highest_NQR_line_MHz": 7.04}, "Ni3": {"Vzz_1e21_V_per_m2": -1.29, "asymmetry": 0.68, "isotope": "61Ni", "quadrupole_coupling_size_MHz": 5.04, "highest_NQR_line_MHz": 2.71}, "Ni4": {"Vzz_1e21_V_per_m2": -1.82, "asymmetry": 0.91, "isotope": "61Ni", "quadrupole_coupling_size_MHz": 7.12, "highest_NQR_line_MHz": 4.02}, "B1": {"Vzz_1e21_V_per_m2": -0.14, "asymmetry": 0.76, "Vzz_axis": "along c (towards a neighbouring B)", "isotope": "11B", "quadrupole_coupling_size_MHz": 0.138, "highest_NQR_line_MHz": 0.075}, "B2": {"Vzz_1e21_V_per_m2": 0.56, "asymmetry": 0.32, "Vzz_axis": "at 63° to its shortest bond (to Ni)", "isotope": "11B", "quadrupole_coupling_size_MHz": 0.553, "highest_NQR_line_MHz": 0.281}}}, "ground_state": {"method": "r²SCAN", "program": "our DFT code", "energy_above_hull_meV_per_atom": 0, "magnetic_order": "none"}, "notes_on_the_results": {"notes": ["By Löwdin's projections, B1's p orbital along the axis of Vzz holds 0.95 electrons, and the two across it 0.97 each on average; B2's p orbital along the axis of Vzz holds 0.96 electrons, and the two across it 1.00 each on average. These counts move charge from anions to cations, so they compare only between sites with like neighbours, and to about 0.03 electron. In our tests an imbalance of under 0.2 electron followed the gradient poorly.", "At Mg, Ni1, Ni2, Ni3 and Ni4, a coarser mesh of k-points may change the gradient by up to a quarter, or by 0.04 × 10²¹ V/m² where it is small.", "Where the asymmetry is near 1, Vzz's sign and axis say little."]}, "run_times": {"this_property": ["Our DFT code, r²SCAN single point with electric field gradients, 2 runs (44 atoms): 32 s (147 k-points) and 45 s (245 k-points) on 16 vCPUs (AMD EPYC).", "Our DFT code, r²SCAN single point (44 atoms, 200 k-points): 56 s on 16 vCPUs (AMD EPYC).", "Together these used 35 vCPU-minutes."]}}